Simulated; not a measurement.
{"formula": "ZnCo2O4", "space_group": "Fd-3m", "property": "relaxed structure and ground state", "method": {"name": "revPBE", "program": "dft", "in_general": "The crystal is relaxed with density functional theory in a plane-wave PAW code, using revPBE, a GGA functional, with spin. DFT starts from a learned potential's guess (PET-MAD or PET-OMat) where that lies near the starting structure, and from the starting structure too where the guess goes far. A few collinear magnetic orders are tried wherever a moment survives, and the relaxation keeps the starting symmetry unless such an order lowers it. All this is at 0 K, for perfectly ordered crystals, without zero-point energy, spin–orbit coupling, a Hubbard U or long-range dispersion forces."}, "structure": {"origin_choice": 2, "cell": {"a": 8.209}, "sites": [["Zn", "8a", 0.125, 0.125, 0.125], ["Co", "16d", 0.5, 0.5, 0.5], ["O", "32e", 0.2648, 0.2648, 0.2648]], "relaxed_in": "revPBE", "starting_structure": "a calculated one from the Materials Project", "before_relaxation": {"space_group": "Fd-3m", "origin_choice": 2, "cell": {"a": 8.067}, "sites": [["Zn", "8a", 0.125, 0.125, 0.125], ["Co", "16d", 0.5, 0.5, 0.5], ["O", "32e", 0.2641, 0.2641, 0.2641]]}}, "values": {"volume_Å3_per_atom": 9.88, "density_g_per_cm3": 5.94, "formation_energy_eV_per_atom": -1.057, "band_gap_eV": 0.76, "least_direct_gap_eV": 0.76, "magnetic_order": "none"}, "notes_on_the_results": {"notes": ["Relaxed ZnCo₂O₄: space group Fd-3m, 14 atoms in the primitive cell, 9.88 Å³ per atom, 5.94 g/cm³", "Neighbours: Zn has 4 O at 1.99 Å [ZnO₄ tetrahedron]. Co has 6 O at 1.94 Å [CoO₆ octahedron, angles 83 to 97°]. O has 3 Co at 1.94 Å and 1 Zn at 1.99 Å. The shortest Co–Co distance is 2.90 Å, Zn–Co 3.40 Å and Zn–Zn 3.55 Å.", "Formation energy: −1.057 eV per atom, from hcp Zn (space group P6_3/mmc), ferromagnetic hcp Co (space group P6_3/mmc) and O₂ molecules.", "Magnetism: no moments. No lower state came from starting with parallel or opposed spins.", "Band gap (revPBE): 0.76 eV, direct, at a point near k = (0.93, 0, 0). Here k is in the reciprocal axes of the conventional cell."]}, "run_times": {"this_calculation": ["revPBE single point, 10 runs: from 3 s (14 atoms, 5×5×5 k-mesh, light settings) to 35 s (28 atoms, 64 k-points, spin-polarised, light settings) on 4 vCPUs, summing to 1.8 min.", "revPBE relaxation (14 atoms, 5×5×5 k-mesh, 5 steps): 5 s on 4 vCPUs (AMD EPYC).", "revPBE single point with band energies, 3 runs (14 atoms, 6×6×6 k-mesh): from 4 s (bands at 18 k-points) to 6 s (bands at 49 k-points) on 4 vCPUs (AMD EPYC), summing to 14 s.", "Together these used 8.6 vCPU-minutes."]}}